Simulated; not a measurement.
{"formula": "US2I2", "space_group": "C2/m", "property": "electric field gradients and quadrupole couplings", "method": {"name": "r²SCAN+rVV10", "program": "dft", "known_error": "In our tests on 74 crystals, none a known magnet or with a U, 83 quadrupole couplings lay typically 10% from the measured ones, but small ones can be far off, and in four salts with nearly degenerate d orbitals Fe's Mössbauer splittings were mostly 1.6 to 3 times too large."}, "notes": ["The gradients are for atoms at rest. Vzz is the tensor's principal value of largest size. A coupling is the size of eQVzz/h, for the isotope's tabulated quadrupole moment Q (Stone, IAEA, INDC(NDS)-0833, 2021). A site's number counts its element's sites in the structure's order.", "Spin–orbit coupling is left out, which can move the gradients at and beside U and I. In our tests it moved some heavy elements' by next to nothing, and Bi's in Bi₂Se₃ by over half.", "The gradients are those of the magnetic state, whose order, uneven filling of the orbitals or slight distortion can give a site a gradient or an asymmetry that the structure's symmetry forbids. Where it makes a site's atoms differ, the largest is given. An NQR line leaves out the hyperfine field of that order, which would split it.", "The remaining notes are on the crystal's structure and ground state.", "A partly filled 5f shell has several states in r²SCAN, and a calculation can end in one that is up to 0.1 eV per atom above the lowest, with another gap and another ranking of the magnetic orders.", "The ground state's moments on uranium are the spins alone, without the orbital moments that spin–orbit coupling brings. The real moments on uranium, and their order, may be quite different, or they may vanish.", "r²SCAN puts the filled 5f levels of uranium too high and the empty ones too low, so the real gap may be much wider than r²SCAN's, as it was by 1.5 to 2 eV in our tests of three dioxides.", "r²SCAN+rVV10 can choose the wrong magnetic order, or give one to a crystal that really has none."], "caution": "The crystal's structure or ground state is in some doubt; see the notes after the results.", "structure": {"cell": {"a": 7.605, "b": 12.923, "c": 7.604, "beta": 111.11}, "sites": [["U", "4g", 0, 0.1422, 0], ["S", "4i", 0.1219, 0, 0.2895], ["S", "4i", 0.2884, 0, 0.1272], ["I", "8j", 0.2422, 0.1894, 0.7465]], "relaxed_in": "r²SCAN+rVV10", "starting_structure": "a calculated one, made by putting other elements into a structure from the Materials Project or the Crystallography Open Database and relaxing it with the learned potential PET-OMat"}, "values": {"sites": {"U": {"Vzz_1e21_V_per_m2": null}, "S1": {"Vzz_1e21_V_per_m2": 22.1, "asymmetry": 0.04, "isotope": "33S", "quadrupole_coupling_size_MHz": 37.1, "highest_NQR_line_MHz": 18.5}, "S2": {"Vzz_1e21_V_per_m2": 22.5, "asymmetry": 0.05, "isotope": "33S", "quadrupole_coupling_size_MHz": 37.7, "highest_NQR_line_MHz": 18.9}, "I": {"Vzz_1e21_V_per_m2": -16.0, "asymmetry": 0.55, "Vzz_axis": "at 89° to its shortest bond (to U)", "isotope": "127I", "quadrupole_coupling_size_MHz": 265, "highest_NQR_line_MHz": 75.6}}}, "ground_state": {"method": "r²SCAN+rVV10", "program": "dft", "energy_above_hull_meV_per_atom": 0, "magnetic_order": "antiferromagnetic"}, "notes_on_the_results": {"notes": ["In 10²¹ V/m², Vzz comes out as −4.22 (asymmetry 0.76) at U. That isn't given as a value, since the f shell may be partly filled, and this calculation can't be relied on for which of its orbitals are filled.", "By Löwdin's projections, I's p orbital along the axis of Vzz holds 1.82 electrons, and the two across it 1.68 each on average. These counts move charge from anions to cations, so they compare only between sites with like neighbours, and to about 0.03 electron. In our tests an imbalance of under 0.2 electron followed the gradient poorly.", "The remaining notes are on the crystal's structure and ground state.", "Against the structure on which the magnetic orders were first compared, the lowest one's relaxation strains the crystal by up to 2.0% and shifts atoms by up to 0.08 Å."]}, "run_times": {"this_property": ["r²SCAN+rVV10 single point with electric field gradients (20 atoms, 144 k-points, spin-polarised): 4.3 min on 16 vCPUs (Intel Xeon).", "r²SCAN+rVV10 single point (20 atoms, 144 k-points, spin-polarised): 4.3 min on 16 vCPUs (Intel Xeon).", "Together these used 2.3 vCPU-hours."]}}